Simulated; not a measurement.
{"formula": "La3Pd2Cu", "space_group": "P4/mmm", "property": "Bader charges", "method": {"name": "r²SCAN, with Bader's analysis of the density", "program": "our DFT code", "known_error": "In our tests on over 100 crystals, our DFT code's and VASP's mean charges of an element differed by 0.01 e in the median, and by about 0.3 e at most, in perchlorates, where our DFT code's match a calculation with all the electrons."}, "notes": ["Sites are numbered by element in the order of the structure's list, and are given only where an element's atoms differ by 0.05 e or more.", "A Bader charge is not an oxidation state: in a salt it's usually smaller, and in an alloy it also counts how the atoms share the space.", "Our own script averages the atoms' charges, and gives any maximum of the density on a bond between two like atoms of a non-metal or metalloid to those atoms.", "Electrons between the atoms, as in an electride, count as an atom's unless the density has a maximum there."], "caution": "The crystal's structure or ground state is in some doubt; see the notes after the results.", "structure": {"cell": {"a": 3.672, "c": 10.924}, "sites": [["La", "1a", 0, 0, 0], ["La", "2g", 0, 0, 0.3352], ["Pd", "2h", 0.5, 0.5, 0.1677], ["Cu", "1d", 0.5, 0.5, 0.5]], "relaxed_in": "r²SCAN", "starting_structure": "a calculated one from the Alexandria database"}, "values": {"mean_charges_e": {"La": 1.33, "Pd": -1.41, "Cu": -1.18}, "charges_of_unlike_sites_e": {"La1": 1.39, "La2": 1.3}, "mean_basin_volumes_Å3": {"La": 22.9, "Pd": 27.3, "Cu": 24.1}}, "ground_state": {"method": "r²SCAN", "program": "our DFT code", "energy_above_hull_meV_per_atom": 72, "magnetic_order": "none"}, "notes_on_the_results": {"notes": ["The remaining notes are on the crystal's structure and ground state.", "Another structure of this formula, one built by analogy with a form of Dy₃NiPd₂, in space group P2_1/m, lies 62 meV per atom below the crystal."]}, "run_times": {"this_property": ["Our DFT code, r²SCAN single point with Bader charges (6 atoms, 588 k-points): 30 s on 4 vCPUs (Intel Xeon)."]}}